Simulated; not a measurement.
{"material": "amorphous Nb₁O₁.₅₂N₀.₆₅ on 4H-SiC", "family": "amorphous insulators on GaN and silicon carbide", "design": {"channel": "4H-SiC", "host": "Nb", "guest": null, "share": 0.1, "nitrogen": 0.3}, "what": "one periodic stack of amorphous Nb₁O₁.₅₂N₀.₆₅ and 4H-SiC(0001), with two interfaces", "formula": "Nb31C120H24N23O55Si120", "method": "Quenched from the melt with the learned potential PET-MAD, and partly relaxed in r²SCAN with the channel's inner planes held. The barriers use this stack's line-up, HSE06 edges for the channel, and dielectric-dependent PBE0 edges for the vibrating glass. The channel is two mirrored halves, whose backs are capped with hydrogen and face each other across a gap.", "check_against_measurements": {"summary": "Barriers for holes were compared with 18 photoemission values from three groups, mostly of simple oxides on GaN. A change of insulator within one group's values was 0.63 eV off, against 1.03 eV for predicting no change, but among the metal oxides alone it was hardly better than predicting no change. Barriers for electrons failed the same check (1.6 eV off, no better than no change), and oxynitrides, the interface's own dipole and the other properties are unchecked.", "properties": {"barrier for holes": {"bar": "missed, with an error in a change of 0.63 eV, where 0.5 was allowed and predicting no change gives 1.03", "least_change_taken_as_resolved": "0.65 eV"}}, "failed": {"barrier for electrons": "an error in a change of 1.63 eV, against a bar of 0.50 and 1.60 for predicting no change"}}, "known_limit": "Against 12 measured cases on GaN and SiC, ten of this method's conduction edges were within about 0.8 eV, as often high as low. MgO's was about 3 eV too low, and that of an oxide of Al and Ti 1.5 eV too high. So a change in the barrier for electrons between insulators was no better than predicting none.", "caveats": ["By our own rule, a cell is partly crystallised if its cations' strongest Bragg peak is over half a perfect crystal's. Glassy ones have 0.15 to 0.4 of it, and some lie between.", "The hybrid's gaps of these glasses can miss those of real films by about 2 eV either way. Silica's is 9.9 eV against a measured 8.9 (Afanas'ev and Stesmans, 2000), and MgO's barriers on GaN are 2.3 eV for holes and 0.1 for electrons, against a measured 1.2 and 2.8 (Supardan and colleagues, 2019)."], "quench_ps": 13.8, "partly_crystallised": false, "strongest_bragg_peak_of_the_cations": 0.205, "barriers_ev": {"electrons": -0.692, "holes": 1.159}, "r2scan_gap_at_one_k_point_ev": 0.031, "largest_force_left_ev_angstrom": 0.053, "structure_from_learned_potential": {"lattice_angstrom": [[9.228, 5.328, 0.0], [-9.228, 5.328, 0.0], [0.0, 0.0, 48.25]], "sites_fractional": [["Si", 0.9984, 0.5009, 0.5684], ["Si", 0.1655, 0.8388, 0.5687], ["Si", 0.997, 0.0013, 0.5668], ["Si", 0.1609, 0.3314, 0.5654], ["Si", 0.3318, 0.6693, 0.5681], ["Si", 0.3317, 0.172, 0.5684], ["Si", 0.5006, 0.502, 0.5678], ["Si", 0.6705, 0.8383, 0.5695], ["Si", 0.496, 0.005, 0.5676], ["Si", 0.669, 0.3349, 0.5681], ["Si", 0.8331, 0.6644, 0.5679], ["Si", 0.8292, 0.1673, 0.5672], ["C", 0.1661, 0.6702, 0.556], ["C", 0.3304, 0.0034, 0.5547], ["C", 0.1642, 0.167, 0.5544], ["C", 0.3321, 0.5015, 0.555], ["C", 0.5002, 0.8363, 0.5567], ["C", 0.5016, 0.3362, 0.5557], ["C", 0.6668, 0.669, 0.556], ["C", 0.8322, 0.0022, 0.5543], ["C", 0.664, 0.1679, 0.5544], ["C", 0.8328, 0.4999, 0.5545], ["C", 0.9979, 0.8341, 0.5548], ["C", 0.9965, 0.3342, 0.5545], ["Si", 0.1665, 0.6675, 0.5162], ["Si", 0.3326, 0.0005, 0.5158], ["Si", 0.1662, 0.1662, 0.5154], ["Si", 0.3334, 0.5005, 0.5156], ["Si", 0.5002, 0.8339, 0.5164], ["Si", 0.5005, 0.3337, 0.5161], ["Si", 0.6668, 0.6672, 0.5162], ["Si", 0.8329, 0.0001, 0.5156], ["Si", 0.6661, 0.167, 0.5156], ["Si", 0.8331, 0.4998, 0.5157], ["Si", 0.9997, 0.8333, 0.5158], ["Si", 0.999, 0.3334, 0.5155], ["C", 0.1667, 0.5, 0.5028], ["C", 0.3333, 0.8333, 0.5028], ["C", 0.1667, 1.0, 0.5028], ["C", 0.3333, 0.3333, 0.5028], ["C", 0.5, 0.6667, 0.5028], ["C", 0.5, 0.1667, 0.5028], ["C", 0.6667, 0.5, 0.5028], ["C", 0.8333, 0.8333, 0.5028], ["C", 0.6667, 1.0, 0.5028], ["C", 0.8333, 0.3333, 0.5028], ["C", 0.0, 0.6667, 0.5028], ["C", 0.0, 0.1667, 0.5028], ["Si", 0.1667, 0.5, 0.4636], ["Si", 0.3333, 0.8333, 0.4636], ["Si", 0.1667, 1.0, 0.4636], ["Si", 0.3333, 0.3333, 0.4636], ["Si", 0.5, 0.6667, 0.4636], ["Si", 0.5, 0.1667, 0.4636], ["Si", 0.6667, 0.5, 0.4636], ["Si", 0.8333, 0.8333, 0.4636], ["Si", 0.6667, 1.0, 0.4636], ["Si", 0.8333, 0.3333, 0.4636], ["Si", 0.0, 0.6667, 0.4636], ["Si", 0.0, 0.1667, 0.4636], ["C", 0.1667, 0.6667, 0.4505], ["C", 0.3333, 0.0, 0.4505], ["C", 0.1667, 0.1667, 0.4505], ["C", 0.3333, 0.5, 0.4505], ["C", 0.5, 0.8333, 0.4505], ["C", 0.5, 0.3333, 0.4505], ["C", 0.6667, 0.6667, 0.4505], ["C", 0.8333, 0.0, 0.4505], ["C", 0.6667, 0.1667, 0.4505], ["C", 0.8333, 0.5, 0.4505], ["C", 0.0, 0.8333, 0.4505], ["C", 0.0, 0.3333, 0.4505], ["Si", 0.1667, 0.6667, 0.4114], ["Si", 0.3333, 0.0, 0.4114], ["Si", 0.1667, 0.1667, 0.4114], ["Si", 0.3333, 0.5, 0.4114], ["Si", 0.5, 0.8333, 0.4114], ["Si", 0.5, 0.3333, 0.4114], ["Si", 0.6667, 0.6667, 0.4114], ["Si", 0.8333, 0.0, 0.4114], ["Si", 0.6667, 0.1667, 0.4114], ["Si", 0.8333, 0.5, 0.4114], ["Si", 0.0, 0.8333, 0.4114], ["Si", 0.0, 0.3333, 0.4114], ["C", 1.0, 0.5, 0.3985], ["C", 0.1667, 0.8333, 0.3985], ["C", 0.0, 0.0, 0.3985], ["C", 0.1667, 0.3333, 0.3985], ["C", 0.3333, 0.6667, 0.3985], ["C", 0.3333, 0.1667, 0.3985], ["C", 0.5, 0.5, 0.3985], ["C", 0.6667, 0.8333, 0.3985], ["C", 0.5, 1.0, 0.3985], ["C", 0.6667, 0.3333, 0.3985], ["C", 0.8333, 0.6667, 0.3985], ["C", 0.8333, 0.1667, 0.3985], ["Si", 1.0, 0.5, 0.3592], ["Si", 0.1667, 0.8333, 0.3592], ["Si", 0.0, 0.0, 0.3592], ["Si", 0.1667, 0.3333, 0.3592], ["Si", 0.3333, 0.6667, 0.3592], ["Si", 0.3333, 0.1667, 0.3592], ["Si", 0.5, 0.5, 0.3592], ["Si", 0.6667, 0.8333, 0.3592], ["Si", 0.5, 1.0, 0.3592], ["Si", 0.6667, 0.3333, 0.3592], ["Si", 0.8333, 0.6667, 0.3592], ["Si", 0.8333, 0.1667, 0.3592], ["C", 0.1667, 0.6667, 0.3462], ["C", 0.3333, 0.0, 0.3462], ["C", 0.1667, 0.1667, 0.3462], ["C", 0.3333, 0.5, 0.3462], ["C", 0.5, 0.8333, 0.3462], ["C", 0.5, 0.3333, 0.3462], ["C", 0.6667, 0.6667, 0.3462], ["C", 0.8333, 0.0, 0.3462], ["C", 0.6667, 0.1667, 0.3462], ["C", 0.8333, 0.5, 0.3462], ["C", 0.0, 0.8333, 0.3462], ["C", 0.0, 0.3333, 0.3462], ["H", 0.1667, 0.6667, 0.324], ["H", 0.3333, 0.0, 0.324], ["H", 0.1667, 0.1667, 0.324], ["H", 0.3333, 0.5, 0.324], ["H", 0.5, 0.8333, 0.324], ["H", 0.5, 0.3333, 0.324], ["H", 0.6667, 0.6667, 0.324], ["H", 0.8333, 0.0, 0.324], ["H", 0.6667, 0.1667, 0.324], ["H", 0.8333, 0.5, 0.324], ["H", 0.0, 0.8333, 0.324], ["H", 0.0, 0.3333, 0.324], ["Si", 0.002, 0.5022, 0.0005], ["Si", 0.1672, 0.8351, 0.0008], ["Si", 0.0015, 0.0028, 0.9969], ["Si", 0.1677, 0.3382, 0.0021], ["Si", 0.332, 0.6694, 0.0005], ["Si", 0.3334, 0.1683, 0.0012], ["Si", 0.4987, 0.5005, 0.9994], ["Si", 0.6649, 0.8314, 0.9995], ["Si", 0.5, 0.0037, 0.0003], ["Si", 0.6684, 0.3357, 0.9997], ["Si", 0.8308, 0.6667, 0.9999], ["Si", 0.8393, 0.1737, 0.9997], ["C", 0.1659, 0.6682, 0.0136], ["C", 0.3332, 0.0015, 0.0135], ["C", 0.1658, 0.168, 0.0127], ["C", 0.3356, 0.504, 0.0133], ["C", 0.5007, 0.8363, 0.0122], ["C", 0.5018, 0.3356, 0.013], ["C", 0.6654, 0.6664, 0.0129], ["C", 0.8336, 0.0016, 0.011], ["C", 0.6693, 0.1693, 0.0124], ["C", 0.8345, 0.5018, 0.0125], ["C", 0.9988, 0.8351, 0.0116], ["C", 0.0017, 0.3374, 0.014], ["Si", 0.1663, 0.6666, 0.0525], ["Si", 0.3333, 0.0002, 0.0525], ["Si", 0.166, 0.1662, 0.0521], ["Si", 0.3341, 0.5009, 0.0524], ["Si", 0.5003, 0.8339, 0.052], ["Si", 0.5006, 0.334, 0.0522], ["Si", 0.6664, 0.6664, 0.0521], ["Si", 0.8336, 0.0002, 0.0514], ["Si", 0.6672, 0.1672, 0.052], ["Si", 0.8334, 0.5003, 0.0521], ["Si", 0.9995, 0.8339, 0.0516], ["Si", 0.0001, 0.3341, 0.0527], ["C", 0.1667, 0.5, 0.0651], ["C", 0.3333, 0.8333, 0.0651], ["C", 0.1667, 1.0, 0.0651], ["C", 0.3333, 0.3333, 0.0651], ["C", 0.5, 0.6667, 0.0651], ["C", 0.5, 0.1667, 0.0651], ["C", 0.6667, 0.5, 0.0651], ["C", 0.8333, 0.8333, 0.0651], ["C", 0.6667, 1.0, 0.0651], ["C", 0.8333, 0.3333, 0.0651], ["C", 0.0, 0.6667, 0.0651], ["C", 0.0, 0.1667, 0.0651], ["Si", 0.1667, 0.5, 0.1044], ["Si", 0.3333, 0.8333, 0.1044], ["Si", 0.1667, 1.0, 0.1044], ["Si", 0.3333, 0.3333, 0.1044], ["Si", 0.5, 0.6667, 0.1044], ["Si", 0.5, 0.1667, 0.1044], ["Si", 0.6667, 0.5, 0.1044], ["Si", 0.8333, 0.8333, 0.1044], ["Si", 0.6667, 1.0, 0.1044], ["Si", 0.8333, 0.3333, 0.1044], ["Si", 0.0, 0.6667, 0.1044], ["Si", 0.0, 0.1667, 0.1044], ["C", 0.1667, 0.6667, 0.1174], ["C", 0.3333, 0.0, 0.1174], ["C", 0.1667, 0.1667, 0.1174], ["C", 0.3333, 0.5, 0.1174], ["C", 0.5, 0.8333, 0.1174], ["C", 0.5, 0.3333, 0.1174], ["C", 0.6667, 0.6667, 0.1174], ["C", 0.8333, 0.0, 0.1174], ["C", 0.6667, 0.1667, 0.1174], ["C", 0.8333, 0.5, 0.1174], ["C", 0.0, 0.8333, 0.1174], ["C", 0.0, 0.3333, 0.1174], ["Si", 0.1667, 0.6667, 0.1566], ["Si", 0.3333, 0.0, 0.1566], ["Si", 0.1667, 0.1667, 0.1566], ["Si", 0.3333, 0.5, 0.1566], ["Si", 0.5, 0.8333, 0.1566], ["Si", 0.5, 0.3333, 0.1566], ["Si", 0.6667, 0.6667, 0.1566], ["Si", 0.8333, 0.0, 0.1566], ["Si", 0.6667, 0.1667, 0.1566], ["Si", 0.8333, 0.5, 0.1566], ["Si", 0.0, 0.8333, 0.1566], ["Si", 0.0, 0.3333, 0.1566], ["C", 1.0, 0.5, 0.1695], ["C", 0.1667, 0.8333, 0.1695], ["C", 0.0, 0.0, 0.1695], ["C", 0.1667, 0.3333, 0.1695], ["C", 0.3333, 0.6667, 0.1695], ["C", 0.3333, 0.1667, 0.1695], ["C", 0.5, 0.5, 0.1695], ["C", 0.6667, 0.8333, 0.1695], ["C", 0.5, 1.0, 0.1695], ["C", 0.6667, 0.3333, 0.1695], ["C", 0.8333, 0.6667, 0.1695], ["C", 0.8333, 0.1667, 0.1695], ["Si", 1.0, 0.5, 0.2087], ["Si", 0.1667, 0.8333, 0.2087], ["Si", 0.0, 0.0, 0.2087], ["Si", 0.1667, 0.3333, 0.2087], ["Si", 0.3333, 0.6667, 0.2087], ["Si", 0.3333, 0.1667, 0.2087], ["Si", 0.5, 0.5, 0.2087], ["Si", 0.6667, 0.8333, 0.2087], ["Si", 0.5, 1.0, 0.2087], ["Si", 0.6667, 0.3333, 0.2087], ["Si", 0.8333, 0.6667, 0.2087], ["Si", 0.8333, 0.1667, 0.2087], ["C", 0.1667, 0.6667, 0.2218], ["C", 0.3333, 0.0, 0.2218], ["C", 0.1667, 0.1667, 0.2218], ["C", 0.3333, 0.5, 0.2218], ["C", 0.5, 0.8333, 0.2218], ["C", 0.5, 0.3333, 0.2218], ["C", 0.6667, 0.6667, 0.2218], ["C", 0.8333, 0.0, 0.2218], ["C", 0.6667, 0.1667, 0.2218], ["C", 0.8333, 0.5, 0.2218], ["C", 0.0, 0.8333, 0.2218], ["C", 0.0, 0.3333, 0.2218], ["H", 0.1667, 0.6667, 0.244], ["H", 0.3333, 0.0, 0.244], ["H", 0.1667, 0.1667, 0.244], ["H", 0.3333, 0.5, 0.244], ["H", 0.5, 0.8333, 0.244], ["H", 0.5, 0.3333, 0.244], ["H", 0.6667, 0.6667, 0.244], ["H", 0.8333, 0.0, 0.244], ["H", 0.6667, 0.1667, 0.244], ["H", 0.8333, 0.5, 0.244], ["H", 0.0, 0.8333, 0.244], ["H", 0.0, 0.3333, 0.244], ["O", 0.871, 0.2065, 0.9662], ["O", 0.651, 0.4765, 0.6481], ["O", 0.4376, 0.2757, 0.9174], ["N", 0.0919, 0.1675, 0.8198], ["O", 0.31, 0.5711, 0.7602], ["O", 0.2471, 0.2864, 0.864], ["O", 0.1766, 0.8302, 0.9668], ["Nb", 0.471, 0.9669, 0.8826], ["Nb", 0.8107, 0.2107, 0.8886], ["O", 0.6841, 0.3324, 0.6025], ["Nb", 0.2222, 0.1, 0.8671], ["O", 0.4345, 0.3998, 0.741], ["Nb", 0.0186, 0.7474, 0.7458], ["O", 0.8712, 0.3713, 0.9173], ["O", 0.5193, 0.7539, 0.7275], ["N", 0.6513, 0.285, 0.7442], ["O", 0.2802, 0.8292, 0.6829], ["O", 0.9777, 0.187, 0.6538], ["O", 0.6734, 0.0105, 0.6475], ["O", 0.8174, 0.0653, 0.7428], ["O", 0.013, 0.6673, 0.9239], ["Nb", 0.6491, 0.1595, 0.6284], ["O", 0.9594, 0.6889, 0.6524], ["Nb", 0.6707, 0.934, 0.7175], ["N", 0.345, 0.1787, 0.9652], ["O", 0.1528, 0.2604, 0.9223], ["N", 0.171, 0.007, 0.6584], ["O", 0.1727, 0.5249, 0.9214], ["Nb", 0.6123, 0.4506, 0.6836], ["O", 0.3191, 0.6765, 0.9667], ["Nb", 0.3151, 0.4829, 0.618], ["N", 0.9465, 0.2906, 0.8601], ["O", 0.2665, 0.4428, 0.6543], ["N", 0.8907, 0.1383, 0.9138], ["N", 0.0703, 0.621, 0.7232], ["O", 0.1588, 0.3334, 0.6], ["N", 0.0147, 0.8255, 0.707], ["Nb", 0.839, 0.5182, 0.9374], ["O", 0.6927, 0.8541, 0.6031], ["Nb", 0.0681, 0.3626, 0.6749], ["Nb", 0.1577, 0.093, 0.7876], ["N", 0.3253, 0.1832, 0.6038], ["N", 0.8121, 0.1526, 0.6027], ["O", 0.6596, 0.0652, 0.8661], ["N", 0.0987, 0.9983, 0.8949], ["N", 0.1346, 0.0642, 0.8287], ["O", 0.7047, 0.5398, 0.9183], ["O", 0.3271, 0.6527, 0.603], ["Nb", 0.4101, 0.0317, 0.6888], ["O", 0.4867, 0.5021, 0.6026], ["O", 0.9074, 0.3028, 0.7059], ["Nb", 0.0798, 0.6893, 0.6869], ["O", 0.3375, 0.042, 0.7264], ["O", 0.3551, 0.1711, 0.7781], ["O", 0.8838, 0.8926, 0.6498], ["Nb", 0.3351, 0.3229, 0.9432], ["O", 0.2369, 0.525, 0.8647], ["Nb", 0.8418, 0.4142, 0.7318], ["Nb", 0.1987, 0.708, 0.9407], ["O", 0.0556, 0.1307, 0.7069], ["O", 0.4956, 0.0217, 0.9663], ["O", 0.7868, 0.9049, 0.6957], ["O", 0.7767, 0.3121, 0.6504], ["O", 0.8426, 0.5886, 0.7523], ["N", 0.1992, 0.4202, 0.7102], ["O", 0.5816, 0.1192, 0.9109], ["Nb", 0.0117, 0.9707, 0.6834], ["N", 0.0052, 0.0066, 0.9612], ["N", 0.9867, 0.496, 0.6038], ["N", 0.3315, 0.8115, 0.911], ["N", 0.9731, 0.3802, 0.7578], ["O", 0.1281, 0.7094, 0.7766], ["Nb", 0.3039, 0.0388, 0.6266], ["O", 0.4819, 0.6109, 0.9118], ["O", 0.7927, 0.8261, 0.9189], ["N", 0.6716, 0.3344, 0.9628], ["Nb", 0.1216, 0.3441, 0.8428], ["N", 0.1649, 0.8611, 0.6046], ["Nb", 0.3837, 0.5313, 0.7251], ["O", 0.6509, 0.8023, 0.9656], ["Nb", 0.0072, 0.2348, 0.7356], ["O", 0.4803, 0.2563, 0.697], ["O", 0.0477, 0.9175, 0.7686], ["O", 0.3664, 0.0349, 0.8639], ["Nb", 0.4547, 0.2308, 0.7421], ["O", 0.5207, 0.5541, 0.6942], ["Nb", 0.9719, 0.0066, 0.9239], ["Nb", 0.517, 0.1806, 0.9439], ["O", 0.4601, 0.795, 0.8681], ["O", 0.985, 0.9946, 0.6013], ["Nb", 0.8266, 0.0213, 0.6277], ["O", 0.7957, 0.4993, 0.6987], ["N", 0.4762, 0.1074, 0.6523], ["O", 0.487, 0.0236, 0.6014], ["O", 0.575, 0.0269, 0.7006], ["Nb", 0.3422, 0.6411, 0.8935], ["Nb", 0.1379, 0.5393, 0.7756], ["Nb", 0.0172, 0.3195, 0.9387], ["O", 0.1205, 0.2193, 0.7635], ["Nb", 0.6387, 0.6666, 0.938], ["O", 0.8115, 0.649, 0.9654], ["Nb", 0.8685, 0.4982, 0.6302], ["Nb", 0.9811, 0.8234, 0.6228], ["N", 0.0414, 0.5135, 0.6633], ["O", 0.1381, 0.4636, 0.8108], ["N", 0.4883, 0.4964, 0.963], ["O", 0.0051, 0.5034, 0.9654], ["O", 0.1712, 0.3492, 0.968], ["N", 0.8451, 0.6574, 0.6037]]}, "structure_after_r2scan": {"lattice_angstrom": [[9.228, 5.328, 0.0], [-9.228, 5.328, 0.0], [0.0, 0.0, 48.25]], "sites_fractional": [["Si", 0.9985, 0.4984, 0.5685], ["Si", 0.1661, 0.8363, 0.5685], ["Si", 0.997, 0.9984, 0.567], ["Si", 0.1618, 0.3298, 0.5658], ["Si", 0.3318, 0.6667, 0.5682], ["Si", 0.3324, 0.1693, 0.5688], ["Si", 0.5005, 0.4997, 0.568], ["Si", 0.6704, 0.8356, 0.5696], ["Si", 0.4961, 0.0019, 0.5674], ["Si", 0.6689, 0.3319, 0.5684], ["Si", 0.8328, 0.6615, 0.568], ["Si", 0.8298, 0.1645, 0.5674], ["C", 0.1662, 0.6677, 0.556], ["C", 0.3311, 0.0015, 0.5546], ["C", 0.1647, 0.1651, 0.5547], ["C", 0.3323, 0.4994, 0.5549], ["C", 0.5001, 0.8337, 0.5566], ["C", 0.5019, 0.3343, 0.5558], ["C", 0.6666, 0.6667, 0.556], ["C", 0.8324, 0.9998, 0.5543], ["C", 0.6644, 0.1655, 0.5545], ["C", 0.8326, 0.4973, 0.5546], ["C", 0.9981, 0.8319, 0.5548], ["C", 0.9972, 0.3322, 0.5547], ["Si", 0.1665, 0.667, 0.5162], ["Si", 0.3327, 0.0003, 0.5158], ["Si", 0.1662, 0.1659, 0.5156], ["Si", 0.3334, 0.5001, 0.5157], ["Si", 0.5002, 0.8334, 0.5164], ["Si", 0.5007, 0.3334, 0.5162], ["Si", 0.6668, 0.6668, 0.5163], ["Si", 0.8329, 0.9997, 0.5156], ["Si", 0.6662, 0.1666, 0.5157], ["Si", 0.8331, 0.4993, 0.5158], ["Si", 0.9997, 0.8329, 0.5158], ["Si", 0.999, 0.333, 0.5156], ["C", 0.1667, 0.5, 0.5028], ["C", 0.3333, 0.8333, 0.5028], ["C", 0.1667, 1.0, 0.5028], ["C", 0.3333, 0.3333, 0.5028], ["C", 0.5, 0.6667, 0.5028], ["C", 0.5, 0.1667, 0.5028], ["C", 0.6667, 0.5, 0.5028], ["C", 0.8333, 0.8333, 0.5028], ["C", 0.6667, 1.0, 0.5028], ["C", 0.8333, 0.3333, 0.5028], ["C", 0.0, 0.6667, 0.5028], ["C", 0.0, 0.1667, 0.5028], ["Si", 0.1667, 0.5, 0.4636], ["Si", 0.3333, 0.8333, 0.4636], ["Si", 0.1667, 1.0, 0.4636], ["Si", 0.3333, 0.3333, 0.4636], ["Si", 0.5, 0.6667, 0.4636], ["Si", 0.5, 0.1667, 0.4636], ["Si", 0.6667, 0.5, 0.4636], ["Si", 0.8333, 0.8333, 0.4636], ["Si", 0.6667, 1.0, 0.4636], ["Si", 0.8333, 0.3333, 0.4636], ["Si", 0.0, 0.6667, 0.4636], ["Si", 0.0, 0.1667, 0.4636], ["C", 0.1667, 0.6667, 0.4505], ["C", 0.3333, 0.0, 0.4505], ["C", 0.1667, 0.1667, 0.4505], ["C", 0.3333, 0.5, 0.4505], ["C", 0.5, 0.8333, 0.4505], ["C", 0.5, 0.3333, 0.4505], ["C", 0.6667, 0.6667, 0.4505], ["C", 0.8333, 0.0, 0.4505], ["C", 0.6667, 0.1667, 0.4505], ["C", 0.8333, 0.5, 0.4505], ["C", 0.0, 0.8333, 0.4505], ["C", 0.0, 0.3333, 0.4505], ["Si", 0.1667, 0.6667, 0.4114], ["Si", 0.3333, 0.0, 0.4114], ["Si", 0.1667, 0.1667, 0.4114], ["Si", 0.3333, 0.5, 0.4114], ["Si", 0.5, 0.8333, 0.4114], ["Si", 0.5, 0.3333, 0.4114], ["Si", 0.6667, 0.6667, 0.4114], ["Si", 0.8333, 0.0, 0.4114], ["Si", 0.6667, 0.1667, 0.4114], ["Si", 0.8333, 0.5, 0.4114], ["Si", 0.0, 0.8333, 0.4114], ["Si", 0.0, 0.3333, 0.4114], ["C", 1.0, 0.5, 0.3985], ["C", 0.1667, 0.8333, 0.3985], ["C", 0.0, 0.0, 0.3985], ["C", 0.1667, 0.3333, 0.3985], ["C", 0.3333, 0.6667, 0.3985], ["C", 0.3333, 0.1667, 0.3985], ["C", 0.5, 0.5, 0.3985], ["C", 0.6667, 0.8333, 0.3985], ["C", 0.5, 1.0, 0.3985], ["C", 0.6667, 0.3333, 0.3985], ["C", 0.8333, 0.6667, 0.3985], ["C", 0.8333, 0.1667, 0.3985], ["Si", 1.0, 0.5, 0.3592], ["Si", 0.1667, 0.8333, 0.3592], ["Si", 0.0, 0.0, 0.3592], ["Si", 0.1667, 0.3333, 0.3592], ["Si", 0.3333, 0.6667, 0.3592], ["Si", 0.3333, 0.1667, 0.3592], ["Si", 0.5, 0.5, 0.3592], ["Si", 0.6667, 0.8333, 0.3592], ["Si", 0.5, 1.0, 0.3592], ["Si", 0.6667, 0.3333, 0.3592], ["Si", 0.8333, 0.6667, 0.3592], ["Si", 0.8333, 0.1667, 0.3592], ["C", 0.1667, 0.6667, 0.3462], ["C", 0.3333, 0.0, 0.3462], ["C", 0.1667, 0.1667, 0.3462], ["C", 0.3333, 0.5, 0.3462], ["C", 0.5, 0.8333, 0.3462], ["C", 0.5, 0.3333, 0.3462], ["C", 0.6667, 0.6667, 0.3462], ["C", 0.8333, 0.0, 0.3462], ["C", 0.6667, 0.1667, 0.3462], ["C", 0.8333, 0.5, 0.3462], ["C", 0.0, 0.8333, 0.3462], ["C", 0.0, 0.3333, 0.3462], ["H", 0.1667, 0.6667, 0.324], ["H", 0.3333, 0.0, 0.324], ["H", 0.1667, 0.1667, 0.324], ["H", 0.3333, 0.5, 0.324], ["H", 0.5, 0.8333, 0.324], ["H", 0.5, 0.3333, 0.324], ["H", 0.6667, 0.6667, 0.324], ["H", 0.8333, 0.0, 0.324], ["H", 0.6667, 0.1667, 0.324], ["H", 0.8333, 0.5, 0.324], ["H", 0.0, 0.8333, 0.324], ["H", 0.0, 0.3333, 0.324], ["Si", 0.0019, 0.4997, 0.0006], ["Si", 0.1675, 0.8326, 0.0005], ["Si", 0.0016, 0.9998, 0.9974], ["Si", 0.1681, 0.3358, 0.0019], ["Si", 0.3321, 0.6669, 0.0006], ["Si", 0.3341, 0.1667, 0.0008], ["Si", 0.4987, 0.4984, 0.9994], ["Si", 0.6652, 0.829, 0.9994], ["Si", 0.5002, 0.0014, 0.0004], ["Si", 0.6684, 0.3332, 0.9996], ["Si", 0.8308, 0.6642, 0.9998], ["Si", 0.8388, 0.1705, 1.0], ["C", 0.166, 0.6661, 0.0138], ["C", 0.333, 0.9997, 0.0134], ["C", 0.1665, 0.1663, 0.0128], ["C", 0.3352, 0.502, 0.0135], ["C", 0.501, 0.8343, 0.0123], ["C", 0.5021, 0.3337, 0.0131], ["C", 0.6662, 0.6647, 0.0131], ["C", 0.8334, 0.9991, 0.0113], ["C", 0.6693, 0.1671, 0.0126], ["C", 0.8345, 0.4998, 0.0126], ["C", 0.9992, 0.8323, 0.0118], ["C", 0.002, 0.3351, 0.0141], ["Si", 0.1662, 0.6662, 0.0525], ["Si", 0.3331, 0.9999, 0.0523], ["Si", 0.1662, 0.166, 0.052], ["Si", 0.334, 0.5005, 0.0523], ["Si", 0.5004, 0.8336, 0.0519], ["Si", 0.5006, 0.3336, 0.0521], ["Si", 0.6664, 0.666, 0.0521], ["Si", 0.8333, 0.9996, 0.0514], ["Si", 0.6672, 0.1668, 0.052], ["Si", 0.8333, 0.4998, 0.052], ["Si", 0.9995, 0.8332, 0.0516], ["Si", 0.0003, 0.3338, 0.0526], ["C", 0.1667, 0.5, 0.0651], ["C", 0.3333, 0.8333, 0.0651], ["C", 0.1667, 1.0, 0.0651], ["C", 0.3333, 0.3333, 0.0651], ["C", 0.5, 0.6667, 0.0651], ["C", 0.5, 0.1667, 0.0651], ["C", 0.6667, 0.5, 0.0651], ["C", 0.8333, 0.8333, 0.0651], ["C", 0.6667, 1.0, 0.0651], ["C", 0.8333, 0.3333, 0.0651], ["C", 0.0, 0.6667, 0.0651], ["C", 0.0, 0.1667, 0.0651], ["Si", 0.1667, 0.5, 0.1044], ["Si", 0.3333, 0.8333, 0.1044], ["Si", 0.1667, 1.0, 0.1044], ["Si", 0.3333, 0.3333, 0.1044], ["Si", 0.5, 0.6667, 0.1044], ["Si", 0.5, 0.1667, 0.1044], ["Si", 0.6667, 0.5, 0.1044], ["Si", 0.8333, 0.8333, 0.1044], ["Si", 0.6667, 1.0, 0.1044], ["Si", 0.8333, 0.3333, 0.1044], ["Si", 0.0, 0.6667, 0.1044], ["Si", 0.0, 0.1667, 0.1044], ["C", 0.1667, 0.6667, 0.1174], ["C", 0.3333, 0.0, 0.1174], ["C", 0.1667, 0.1667, 0.1174], ["C", 0.3333, 0.5, 0.1174], ["C", 0.5, 0.8333, 0.1174], ["C", 0.5, 0.3333, 0.1174], ["C", 0.6667, 0.6667, 0.1174], ["C", 0.8333, 0.0, 0.1174], ["C", 0.6667, 0.1667, 0.1174], ["C", 0.8333, 0.5, 0.1174], ["C", 0.0, 0.8333, 0.1174], ["C", 0.0, 0.3333, 0.1174], ["Si", 0.1667, 0.6667, 0.1566], ["Si", 0.3333, 0.0, 0.1566], ["Si", 0.1667, 0.1667, 0.1566], ["Si", 0.3333, 0.5, 0.1566], ["Si", 0.5, 0.8333, 0.1566], ["Si", 0.5, 0.3333, 0.1566], ["Si", 0.6667, 0.6667, 0.1566], ["Si", 0.8333, 0.0, 0.1566], ["Si", 0.6667, 0.1667, 0.1566], ["Si", 0.8333, 0.5, 0.1566], ["Si", 0.0, 0.8333, 0.1566], ["Si", 0.0, 0.3333, 0.1566], ["C", 1.0, 0.5, 0.1695], ["C", 0.1667, 0.8333, 0.1695], ["C", 0.0, 0.0, 0.1695], ["C", 0.1667, 0.3333, 0.1695], ["C", 0.3333, 0.6667, 0.1695], ["C", 0.3333, 0.1667, 0.1695], ["C", 0.5, 0.5, 0.1695], ["C", 0.6667, 0.8333, 0.1695], ["C", 0.5, 1.0, 0.1695], ["C", 0.6667, 0.3333, 0.1695], ["C", 0.8333, 0.6667, 0.1695], ["C", 0.8333, 0.1667, 0.1695], ["Si", 1.0, 0.5, 0.2087], ["Si", 0.1667, 0.8333, 0.2087], ["Si", 0.0, 0.0, 0.2087], ["Si", 0.1667, 0.3333, 0.2087], ["Si", 0.3333, 0.6667, 0.2087], ["Si", 0.3333, 0.1667, 0.2087], ["Si", 0.5, 0.5, 0.2087], ["Si", 0.6667, 0.8333, 0.2087], ["Si", 0.5, 1.0, 0.2087], ["Si", 0.6667, 0.3333, 0.2087], ["Si", 0.8333, 0.6667, 0.2087], ["Si", 0.8333, 0.1667, 0.2087], ["C", 0.1667, 0.6667, 0.2218], ["C", 0.3333, 0.0, 0.2218], ["C", 0.1667, 0.1667, 0.2218], ["C", 0.3333, 0.5, 0.2218], ["C", 0.5, 0.8333, 0.2218], ["C", 0.5, 0.3333, 0.2218], ["C", 0.6667, 0.6667, 0.2218], ["C", 0.8333, 0.0, 0.2218], ["C", 0.6667, 0.1667, 0.2218], ["C", 0.8333, 0.5, 0.2218], ["C", 0.0, 0.8333, 0.2218], ["C", 0.0, 0.3333, 0.2218], ["H", 0.1667, 0.6667, 0.244], ["H", 0.3333, 0.0, 0.244], ["H", 0.1667, 0.1667, 0.244], ["H", 0.3333, 0.5, 0.244], ["H", 0.5, 0.8333, 0.244], ["H", 0.5, 0.3333, 0.244], ["H", 0.6667, 0.6667, 0.244], ["H", 0.8333, 0.0, 0.244], ["H", 0.6667, 0.1667, 0.244], ["H", 0.8333, 0.5, 0.244], ["H", 0.0, 0.8333, 0.244], ["H", 0.0, 0.3333, 0.244], ["O", 0.8685, 0.2006, 0.9666], ["O", 0.6573, 0.4681, 0.6489], ["O", 0.443, 0.2735, 0.9173], ["N", 0.0937, 0.1479, 0.8205], ["O", 0.3166, 0.5478, 0.7619], ["O", 0.2547, 0.2692, 0.865], ["O", 0.1773, 0.825, 0.9667], ["Nb", 0.473, 0.954, 0.8828], ["Nb", 0.8109, 0.1976, 0.8894], ["O", 0.6839, 0.3251, 0.6027], ["Nb", 0.223, 0.0822, 0.8672], ["O", 0.4436, 0.3812, 0.7424], ["Nb", 0.025, 0.7292, 0.7461], ["O", 0.8704, 0.3637, 0.9171], ["O", 0.529, 0.7339, 0.73], ["N", 0.658, 0.2622, 0.7454], ["O", 0.2835, 0.8189, 0.6821], ["O", 0.9801, 0.1789, 0.6537], ["O", 0.6764, 0.0045, 0.6477], ["O", 0.8254, 0.0488, 0.7425], ["O", 0.0152, 0.6613, 0.9239], ["Nb", 0.6453, 0.1498, 0.6287], ["O", 0.9663, 0.6821, 0.6522], ["Nb", 0.6763, 0.913, 0.7189], ["N", 0.3476, 0.1769, 0.9649], ["O", 0.1515, 0.2501, 0.9225], ["N", 0.1638, 0.996, 0.657], ["O", 0.1736, 0.5188, 0.9223], ["Nb", 0.6176, 0.4355, 0.6845], ["O", 0.3198, 0.6714, 0.967], ["Nb", 0.3173, 0.4822, 0.6185], ["N", 0.9541, 0.2693, 0.8616], ["O", 0.2712, 0.4396, 0.6546], ["N", 0.8841, 0.1231, 0.9153], ["N", 0.0829, 0.6096, 0.7234], ["O", 0.1618, 0.3326, 0.6004], ["N", 0.0153, 0.8061, 0.7073], ["Nb", 0.8417, 0.5102, 0.9373], ["O", 0.6922, 0.8488, 0.6031], ["Nb", 0.0696, 0.3483, 0.6761], ["Nb", 0.1612, 0.0694, 0.7886], ["N", 0.3294, 0.1775, 0.6041], ["N", 0.8151, 0.1473, 0.6028], ["O", 0.6617, 0.0459, 0.8673], ["N", 0.1053, 0.9892, 0.8964], ["N", 0.1308, 0.0441, 0.8289], ["O", 0.7081, 0.5329, 0.9182], ["O", 0.3259, 0.6497, 0.6029], ["Nb", 0.4207, 0.0176, 0.6898], ["O", 0.4861, 0.4979, 0.6025], ["O", 0.9115, 0.2866, 0.7061], ["Nb", 0.0844, 0.675, 0.6874], ["O", 0.3411, 0.0239, 0.7266], ["O", 0.3585, 0.1484, 0.7785], ["O", 0.8819, 0.8813, 0.6496], ["Nb", 0.3404, 0.3224, 0.9424], ["O", 0.2398, 0.5038, 0.8665], ["Nb", 0.846, 0.3944, 0.7323], ["Nb", 0.2012, 0.7024, 0.9407], ["O", 0.0562, 0.1122, 0.7061], ["O", 0.4968, 0.0189, 0.9665], ["O", 0.7866, 0.8802, 0.6961], ["O", 0.777, 0.3021, 0.6503], ["O", 0.8501, 0.5701, 0.7527], ["N", 0.2043, 0.3979, 0.7113], ["O", 0.5785, 0.1108, 0.9109], ["Nb", 0.0085, 0.9516, 0.6838], ["N", 0.0075, 0.0008, 0.9621], ["N", 0.9866, 0.4912, 0.6039], ["N", 0.3398, 0.8068, 0.9121], ["N", 0.9828, 0.3665, 0.758], ["O", 0.1362, 0.6918, 0.7771], ["Nb", 0.3031, 0.0313, 0.6267], ["O", 0.4831, 0.5988, 0.9127], ["O", 0.7973, 0.8221, 0.9198], ["N", 0.6728, 0.3302, 0.9629], ["Nb", 0.1265, 0.3259, 0.8433], ["N", 0.1657, 0.8564, 0.6043], ["Nb", 0.3901, 0.5107, 0.7267], ["O", 0.6522, 0.7987, 0.9657], ["Nb", 0.0175, 0.2213, 0.7366], ["O", 0.4889, 0.2404, 0.6979], ["O", 0.0504, 0.8968, 0.7685], ["O", 0.3692, 0.023, 0.8635], ["Nb", 0.4617, 0.2107, 0.7433], ["O", 0.5241, 0.5366, 0.6954], ["Nb", 0.981, 0.0079, 0.9247], ["Nb", 0.5182, 0.1764, 0.9439], ["O", 0.457, 0.7784, 0.8683], ["O", 0.9843, 0.988, 0.6014], ["Nb", 0.8293, 0.017, 0.6275], ["O", 0.8003, 0.4848, 0.6996], ["N", 0.4757, 0.0935, 0.6527], ["O", 0.4871, 0.0169, 0.6014], ["O", 0.5802, 0.004, 0.7012], ["Nb", 0.3436, 0.6276, 0.8941], ["Nb", 0.1461, 0.5229, 0.7768], ["Nb", 0.0151, 0.3113, 0.9391], ["O", 0.1238, 0.1961, 0.7639], ["Nb", 0.6482, 0.6644, 0.9383], ["O", 0.8108, 0.6441, 0.9654], ["Nb", 0.8702, 0.4897, 0.6308], ["Nb", 0.9809, 0.8151, 0.623], ["N", 0.0412, 0.4991, 0.6643], ["O", 0.1388, 0.447, 0.8122], ["N", 0.489, 0.4916, 0.9634], ["O", 0.0036, 0.4987, 0.9658], ["O", 0.1722, 0.3437, 0.9679], ["N", 0.8444, 0.653, 0.6036]]}, "definitions": "The barrier for holes is the channel's valence edge less the insulator's, and that for electrons is the insulator's conduction edge less the channel's. By our own rule, the glass's valence edge passes over one filled level for every 20 anions, which in oxides usually puts it 0.2 to 0.7 eV under the highest, and with nitrogen can put it further. Its conduction edge passes over up to as many empty levels that are spread over fewer than ten atoms.", "run_times": ["r²SCAN and HSE06 on the channel's crystal (8 atoms): 8 s on 16 vCPUs (Intel Xeon).", "melt, quench and vibrations of the glass with PET-MAD, 6 runs (102 atoms): 967 to 1,585 s each on 4 vCPUs (AMD EPYC, Intel Xeon).", "r²SCAN relaxation of the glass in the DFT code, 6 runs (102 atoms): 136 to 446 s each on 16 vCPUs (AMD EPYC).", "levels of the glass in the DFT code, once with HSE06 and twice with dielectric-dependent PBE0, 6 runs (102 atoms): 248 to 392 s each on 16 vCPUs (AMD EPYC).", "melt and quench of the insulator on the channel with PET-MAD, 10 runs (277 atoms): 1,302 to 1,869 s each on 16 vCPUs (AMD EPYC).", "r²SCAN relaxation of the stack in the DFT code, 10 runs (373 atoms): 352 to 1,340 s each on 16 vCPUs (AMD EPYC, Intel Xeon)."]}